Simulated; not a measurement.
{"formula": "Y6CoIr", "space_group": "Pmc2_1", "property": "a calculation that gave no result", "of": {"calculation": "a Mössbauer calculation", "settings": {"element": "Ir"}}, "method": {"name": "a Mössbauer calculation, for the crystal as relaxed in r²SCAN", "program": "dft"}, "notes": ["The remaining notes are on the crystal's structure and ground state.", "r²SCAN puts the magnetic metals Cr, Fe and Co too low in energy beside many of their compounds, so one that has been made can seem unstable, most of all where that element is among its competing phases.", "r²SCAN can give a metal moments that are too large, or that the real one lacks, and can choose the wrong order."], "structure": {"cell": {"a": 9.387, "b": 6.409, "c": 7.141}, "sites": [["Y", "2a", 0, 0.1162, 0], ["Y", "2b", 0.5, 0.3843, 0.0825], ["Y", "4c", 0.1819, 0.4274, 0.3704], ["Y", "4c", 0.3144, 0.0712, 0.7177], ["Co", "2a", 0, 0.2899, 0.6573], ["Ir", "2b", 0.5, 0.2086, 0.4293]], "relaxed_in": "r²SCAN", "starting_structure": "a guess, made by putting other elements into another crystal's structure, and relaxing or resizing it with learned potentials"}, "ground_state": {"method": "r²SCAN", "program": "dft", "energy_above_hull_meV_per_atom": 18, "magnetic_order": "antiferromagnetic"}, "notes_on_the_results": {"notes": ["The electrons settled in another state when they were calculated again."]}, "run_times": {"this_calculation": ["r²SCAN single point with electric field gradients, 4 runs (16 atoms, spin-polarised, 800 eV cutoff): from 23 min (240 k-points) to 82 min (420 k-points) on 16 vCPUs (AMD EPYC), summing to 2.7 h.", "r²SCAN single point with electric field gradients, with its SCF unconverged (16 atoms, 240 k-points, spin-polarised, 800 eV cutoff): 54 min on 16 vCPUs (AMD EPYC).", "Together these used 58 vCPU-hours."]}}